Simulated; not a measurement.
{"title": "HF turning OH into H₂O, with NH₃ as the proton's relay, on hydroxylated wurtzite ZnO(0001), with 5.6 bridging OH per nm²", "sort": "an anion's removal by an acid", "process": "chemical etching, by neutral molecules or atoms in a vacuum, with no ions, light or solvent", "equation": "*Zn + *OH + HF(g) + NH₃(g) → *Zn–F + H₂O(g) + NH₃(g)", "notation": "A star marks an atom that is bound to the rest of the solid, a dot a dangling bond, and (g) one molecule or atom in the gas.", "surface": "hydroxylated wurtzite ZnO(0001), with 5.6 bridging OH per nm².", "molecules": ["HF, hydrogen fluoride", "NH₃, ammonia"], "series": [{"series": "A molecule parts over two of the surface's atoms (the etchant: HF; the surface: hydroxylated wurtzite ZnO(0001), with 5.6 bridging OH per nm²; the atoms to which its halves are drawn: Zn and OH)", "what_changes": "the proton's relay", "here": "NH₃"}, {"series": "A molecule parts over two of the surface's atoms (the etchant: HF; the proton's relay: NH₃; the atoms to which its halves are drawn: a cation and OH)", "what_changes": "the surface and its site", "here": "hydroxylated wurtzite ZnO(0001), with 5.6 bridging OH per nm²; Zn and OH"}], "method": {"slab": "The slab was cut from the bulk crystal, with 4 bilayers, of which the lowest 2 are held. It has one OH for every two top Zn, at places that were sought with the learned potential PET-MAD and ranked in r²SCAN+rVV10. Its back has H on half of the O, which fills its bands. For this record DFT relaxed all but the 54 held atoms of the slab's 114 (Zn₄₈H₁₂O₅₄), in a periodic cell of 11.17 by 11.17 Å at 120° (1.08 nm²) that is 27.5 Å high. The cell's sides and the held atoms' places were set beforehand, with our DFT code, another plane-wave PAW code.", "dft": "Plane-wave PAW DFT in VASP 6.6.1, with a cutoff of 500 eV, the Γ point alone, Gaussian smearing of 0.01 eV and a dipole correction. Each gas is one molecule in a box, at the same cutoff. The PAW datasets are VASP's F_GW_new, H_GW, N_GW_new, O_GW_new and Zn_GW, whose projectors are applied in real space on slabs. Structures were converged on r²SCAN+rVV10's own forces, to 0.03 eV/Å unless a doubt says otherwise, by our optimiser, in which a learned potential only chooses the next point. Each energy is then a single point from a fresh start, with its total moment held at a whole number. Where a closed shell on a slab had orbitals that polarise easily, or a narrow gap, a start with opposed moments was tried too, and a triplet if that won, if the gap was narrow or, in r²SCAN+rVV10, if one atom had filled and empty levels close together. A molecule with a small gap was tried at other total moments. Other methods began from r²SCAN+rVV10's moments, and on a slab kept an open shell's total. The lowest state is given, and that search can miss a lower one. The values in HSE06-D3(BJ), rev-vdW-DF2 and RPBE are such single points on r²SCAN+rVV10's structures, and not those methods' own minima or saddles. RPBE has no dispersion term, so can put a state that dispersion binds, as it does a large adsorbed molecule, far too high. Short launches in RPBE start each run, seed its spins, and print the charges of r²SCAN+rVV10's orbitals, which they then hold still. Their energies and forces, of which VASP can warn, aren't used. HSE06's exact exchange is on VASP's coarser grid (PRECFOCK = Fast), which by an estimate puts about 1% of such cases off by 0.02 to 0.05 eV, or over 10% of a small value.", "search": "Paths were searched with the potential PET-MAD (PET-MAD-S 1.6, learned from r²SCAN without spin), with D3(BJ) added. From 5 choices of reacting atoms it relaxed 179 poses with the bonds half made, tried to climb from 26 of them to saddles, and drove the bonds from 16 other starts, and found 14 paths, repeats included. The choices were of these sorts: over two bonded atoms; over two atoms that aren't bonded. 5 of the lowest paths were then tried in DFT. The record gives one that runs downhill from the gas if there is one, and otherwise the lowest, preferring those without side reactions. Each saddle has a negative curvature in DFT, and was followed down on both sides. A lower path, or another reaction altogether, may exist. Any barrier between the gas and the path's start wasn't searched for in DFT. Beside those counts, a second search from 40 new starts, with another learned potential, offered DFT two further paths. The path that is given came from it. The lowest product was also sought by a second search, from new starts.", "zero_point_terms": "They are harmonic, from the vibrations of 12 atoms at and around the reacting bonds, with all the others held. DFT's are from central differences of 0.03 Å, which soften the turning of an X–H, so that a free H₂'s or HF's reads up to about 200i cm⁻¹. "}, "known_errors": ["This sort of step hasn't been checked against measurements. Where 17 saddles from the same search were set against experiments, mostly for small molecules on silicon and metals, r²SCAN+rVV10's energy from the gas was off by 0.38 eV on average (70% of their mean size), and too low in 16. These checks, and any counts of repeated searches, are from calculations in our DFT code, another code. The quickest 26 of 28 steps that were searched afresh in both codes had the same sort of outcome, though in one a search found only a part of the path. Their r²SCAN+rVV10 barriers and other energies differed by a mean 0.018 eV (under 2%), and by at most 0.05 eV but for two reaction energies (0.13 and 0.28 eV), whose searches probably found different products. The other 2 weren't compared.", "In a random 44 steps with a whole barrier, a harder search from another seed moved that by a mean 0.04 eV (3%), and lowered no highest saddle by over 0.05 eV, but in two it found only a barrier 0.3 or 0.5 eV (5 or 48%) higher. Of eight with a partial or stray path, it lowered one by 1.05 eV (75% of those barriers' mean). Of 11 with no barrier, it gave a saddle in one. ", "Energies are electronic ones, extrapolated to no smearing, with no zero-point, thermal or entropy terms and no spin–orbit coupling. They hold for this slab and coverage, and the slab's size wasn't varied for this case."], "doubts": ["The slab is undoped, so the field of the crystal's spontaneous polarisation isn't screened by carriers.", "Some of these results are doubtful; see the notes after them."], "reacting_bonds": {"mechanism_searched": "The molecule's F goes to Zn. Its H goes to OH, which leaves as H₂O. The proton goes by way of NH₃, which takes it and gives up one of its own.", "site_and_mechanism": "over two atoms that aren't bonded", "bonds_to_form": ["Zn97–F115", "N117–H116", "O106–H118"], "bonds_to_break": ["F115–H116", "N117–H118"], "bonds_free_to_break_or_stay": ["O106–Zn92", "O106–Zn94", "O106–Zn102"]}, "outcome": "One saddle was found on the path. The step's largest rise is from the path's end to the products apart.", "values": [{"quantity": "barrier, for a later part of the step", "definition": "The energy of the saddle less that of the path's start.", "eV": {"r²SCAN+rVV10": 0.02, "HSE06-D3(BJ)": -0.01, "rev-vdW-DF2": 0.01, "RPBE": -0.04}, "agreement": "The slab's 3 methods with dispersion lie on both sides of zero, and span 0.03 eV.", "zero_point_term_to_add_eV": {"r²SCAN+rVV10": -0.08}}, {"quantity": "saddle's energy from the gas, for a later part of the step", "definition": "The energy of the saddle less that of the reactants apart. It's negative where the saddle lies below the gas's level.", "eV": {"r²SCAN+rVV10": -1.97, "HSE06-D3(BJ)": -1.89, "rev-vdW-DF2": -1.82, "RPBE": -1.16}, "agreement": "The slab's 3 methods with dispersion agree on the sign, and span 0.15 eV, or 8% of r²SCAN+rVV10's value. RPBE, without dispersion, has the same sign as r²SCAN+rVV10.", "zero_point_term_to_add_eV": {"r²SCAN+rVV10": 0.13}}, {"quantity": "reverse barrier, for a part of the step", "definition": "The energy of the saddle less that of the path's end.", "eV": {"r²SCAN+rVV10": 0.25, "HSE06-D3(BJ)": 0.31, "rev-vdW-DF2": 0.25, "RPBE": 0.36}, "agreement": "The slab's 3 methods with dispersion span 0.06 eV, or 24% of r²SCAN+rVV10's value.", "zero_point_term_to_add_eV": {"r²SCAN+rVV10": -0.1}}, {"quantity": "largest rise", "definition": "Each method's own largest rise from one state to a later one, between the reactants and the products, among the states that it calculated. In r²SCAN+rVV10 it's from the path's end to the products apart. In r²SCAN+rVV10 its surface after the step lies 0.33 eV above the lowest product found, so a better way to the gas may need up to that much less.", "eV": {"r²SCAN+rVV10": 2.04, "HSE06-D3(BJ)": 1.93, "rev-vdW-DF2": 1.83, "RPBE": 1.05}, "agreement": "The slab's 3 methods with dispersion span 0.21 eV, or 10% of r²SCAN+rVV10's value.", "zero_point_term_to_add_eV": {"r²SCAN+rVV10": -0.21}}, {"quantity": "adsorption energy", "definition": "The energy of the adsorbed complex less that of the reactants apart. It's negative where the gas binds, before it reacts. Only places near the reacting sites were searched.", "eV": {"r²SCAN+rVV10": -1.31, "HSE06-D3(BJ)": -1.09, "rev-vdW-DF2": -1.06, "RPBE": -0.31}, "agreement": "The slab's 3 methods with dispersion agree on the sign, and span 0.25 eV, or 19% of r²SCAN+rVV10's value. RPBE, without dispersion, has the same sign as r²SCAN+rVV10.", "zero_point_term_to_add_eV": {"r²SCAN+rVV10": 0.15}}, {"quantity": "reaction energy", "definition": "The energy of the products apart less that of the reactants apart. It's negative where the step releases energy. The surface after was relaxed from this path's end, and may not be in its lowest form.", "eV": {"r²SCAN+rVV10": -0.17, "HSE06-D3(BJ)": -0.27, "rev-vdW-DF2": -0.23, "RPBE": -0.47}, "agreement": "The slab's 3 methods with dispersion agree on the sign, and span 0.10 eV, or 59% of r²SCAN+rVV10's value. RPBE, without dispersion, has the same sign as r²SCAN+rVV10.", "zero_point_term_to_add_eV": {"r²SCAN+rVV10": 0.01}}, {"quantity": "reaction energy to the lowest product found", "definition": "The same equation's energy, to the lowest product of a separate search over sites and conformers, which a learned potential proposed and DFT relaxed. No path to that product was calculated. This case's series take this value. Its route or site: over two bonded atoms. In it Zn92 is bonded to O85, O83, O80, O106 and F115; Zn95 is bonded to O88, O83, O81, O107 and F115; Zn97 is bonded to O88, O85, O79 and F115; F115 is bonded to Zn97, Zn92 and Zn95.", "eV": {"r²SCAN+rVV10": -0.5, "HSE06-D3(BJ)": -0.48, "rev-vdW-DF2": -0.47, "RPBE": -0.58}, "agreement": "The slab's 3 methods with dispersion agree on the sign, and span 0.03 eV, or 6% of r²SCAN+rVV10's value. RPBE, without dispersion, has the same sign as r²SCAN+rVV10."}, {"quantity": "reaction energy before anything leaves", "definition": "The energy of the path's end less that of the reactants apart.", "eV": {"r²SCAN+rVV10": -2.21, "HSE06-D3(BJ)": -2.2, "rev-vdW-DF2": -2.06, "RPBE": -1.52}, "agreement": "The slab's 3 methods with dispersion agree on the sign, and span 0.15 eV, or 7% of r²SCAN+rVV10's value. RPBE, without dispersion, has the same sign as r²SCAN+rVV10.", "zero_point_term_to_add_eV": {"r²SCAN+rVV10": 0.23}}, {"quantity": "desorption energy of what leaves", "definition": "The energy of the products apart less that of the path's end. It includes the surface's relaxation afterwards, and no barrier to it was searched for. In r²SCAN+rVV10 its surface after the step lies 0.33 eV above the lowest product found, so a better way to the gas may need up to that much less.", "eV": {"r²SCAN+rVV10": 2.04, "HSE06-D3(BJ)": 1.93, "rev-vdW-DF2": 1.83, "RPBE": 1.05}, "agreement": "The slab's 3 methods with dispersion agree on the sign, and span 0.21 eV, or 10% of r²SCAN+rVV10's value. RPBE, without dispersion, has the same sign as r²SCAN+rVV10.", "zero_point_term_to_add_eV": {"r²SCAN+rVV10": -0.21}}], "notes": ["In the potential, 10 of the 14 paths that were found reached the product with no saddle.", "No rate is given, since the barrier or the vibrations that were calculated don't support one."], "states": {"about": "All of these are r²SCAN+rVV10's, unless a key names another method. An atom's number is its place in the cell, and a bonded neighbour is any atom within about 1.3 times the sum of the covalent radii, which at a saddle can be a mere contact. Energies count from the surface before the step, with any arriving gas far away. An imaginary wavenumber is from DFT's curvature along a direction that the optimiser's model gave, so its size is roughly a lower limit. Stiff vibrations are the harmonic ones above 1300 cm⁻¹, of the atoms around the reacting bonds alone. A slab's gap and edges are those of the whole thin slab at its k-points, surface states and underside included, so they aren't the material's own. Where a molecule has no bound empty level, its LUMO is a state of its box. The dipole is the whole cell's, and is positive where its positive end is on top. Bader's charges are from VASP's smooth valence density, in basins that critic2 found, and in tests lay up to 0.23 e from those of our DFT code (about 6% of Si's, and 10% of H's). ", "in_order": [{"state": "the surface before the step", "is": "a minimum", "lengths_Å": {"O106–Zn92": 2.2, "O106–Zn94": 2.21, "O106–Zn102": 2.1}, "stiff_vibrations_per_cm": [3816], "bonded_neighbours_Å": {"Zn92": "O85 1.98, O80 2.06, O83 2.06, O106 2.20, O103 2.20", "Zn94": "O90 1.98, O80 2.05, O82 2.06, O105 2.20, O106 2.21", "Zn97": "O85 1.94, O88 1.94, O79 1.95, O103 2.10", "Zn102": "O85 1.94, O90 1.94, O84 1.95, O106 2.10", "O106": "H112 0.96, Zn102 2.10, Zn92 2.20, Zn94 2.21"}, "bader_charges_e": {"Zn92": 1.32, "Zn94": 1.32, "Zn97": 1.26, "Zn102": 1.26, "O106": -1.3}, "gap_eV": {"r²SCAN+rVV10": 1.53, "HSE06-D3(BJ)": 2.83}, "band_edges_from_the_vacuum_eV": {"r²SCAN+rVV10": {"highest_filled": -4.23, "lowest_empty": -2.7}, "HSE06-D3(BJ)": {"highest_filled": -5.01, "lowest_empty": -2.18}}, "dipole_e_Å": 0.34}, {"state": "the first arriving gas", "is": "a molecule of HF", "lengths_Å": {"F115–H116": 0.92}, "stiff_vibrations_per_cm": [4055], "bonded_neighbours_Å": {"F115": "H116 0.92", "H116": "F115 0.92"}, "bader_charges_e": {"F115": -0.77, "H116": 0.77}, "homo_lumo_gap_eV": {"r²SCAN+rVV10": 9.72, "HSE06-D3(BJ)": 10.73}}, {"state": "the second arriving gas", "is": "a molecule of NH₃", "lengths_Å": {"N117–H118": 1.01}, "stiff_vibrations_per_cm": [1663, 1665, 3449, 3570, 3574], "bonded_neighbours_Å": {"N117": "H119 1.01, H118 1.01, H120 1.01", "H118": "N117 1.01"}, "bader_charges_e": {"N117": -1.23, "H118": 0.41}, "homo_lumo_gap_eV": {"r²SCAN+rVV10": 6.21, "HSE06-D3(BJ)": 6.75}}, {"state": "the adsorbed complex", "is": "a minimum off the path, the lowest that was found with the gas whole, which may lie at another site", "energy_eV": -1.31, "lengths_Å": {"N117–H116": 1.51, "F115–H116": 1.02, "N117–H118": 1.02, "F115–Zn96": 2.4, "H120–Zn93": 2.56}, "stiff_vibrations_per_cm": [1644, 1663, 2252, 3344, 3452, 3534, 3805], "bonded_neighbours_Å": {"Zn93": "O86 1.96, O84 2.02, O81 2.05, O104 2.22, O107 2.24", "Zn96": "O89 2.03, O79 2.07, O84 2.08, O104 2.21, O108 2.22", "F115": "H116 1.02", "H116": "F115 1.02", "N117": "H119 1.02, H120 1.02, H118 1.02", "H118": "N117 1.02", "H120": "N117 1.02"}, "bader_charges_e": {"Zn93": 1.31, "Zn96": 1.36, "F115": -0.82, "H116": 0.71, "N117": -1.29, "H118": 0.48, "H120": 0.45, "sum over the atoms from the gas": -0.04}, "gap_eV": {"r²SCAN+rVV10": 1.55, "HSE06-D3(BJ)": 2.84}, "dipole_e_Å": 0.51}, {"state": "the path's start", "is": "a minimum", "energy_eV": -1.98, "lengths_Å": {"Zn97–F115": 1.95, "N117–H116": 1.05, "O106–H118": 1.46, "F115–H116": 1.62, "N117–H118": 1.11, "O106–Zn92": 4.52, "O106–Zn94": 3.71, "O106–Zn102": 1.98}, "bonded_neighbours_Å": {"Zn92": "O83 1.99, O103 2.00, O85 2.00, O80 2.05", "Zn94": "O90 1.95, O82 1.96, O80 2.00, O105 2.15", "Zn97": "O88 1.94, O79 1.96, O85 1.98, F115 1.95", "Zn102": "O85 1.94, O90 1.97, O106 1.98, O84 1.98", "O106": "H112 0.96, Zn102 1.98", "F115": "Zn97 1.95", "H116": "N117 1.05", "N117": "H119 1.01, H120 1.04, H116 1.05, H118 1.11", "H118": "N117 1.11"}, "bader_charges_e": {"Zn92": 1.28, "Zn94": 1.27, "Zn97": 1.31, "Zn102": 1.27, "O106": -1.3, "F115": -0.81, "H116": 0.58, "N117": -1.4, "H118": 0.59, "sum over the atoms from the gas": -0.03}, "gap_eV": {"r²SCAN+rVV10": 1.6, "HSE06-D3(BJ)": 2.9}, "dipole_e_Å": 0.1, "other_bonds_since_the_reactants": "Zn96–O104 and Zn97–O103 parted"}, {"state": "the saddle", "is": "a saddle", "energy_eV": -1.97, "lengths_Å": {"Zn97–F115": 1.94, "N117–H116": 1.04, "O106–H118": 1.24, "F115–H116": 1.69, "N117–H118": 1.25, "O106–Zn92": 4.38, "O106–Zn94": 3.72, "O106–Zn102": 2.0}, "angles_deg": {"H116–F115–Zn97": 120, "F115–H116–N117": 165, "H118–N117–H116": 106, "N117–H118–O106": 168, "Zn92–O106–H118": 100, "Zn94–O106–H118": 149, "Zn102–O106–H118": 109}, "imaginary_wavenumber_per_cm": 227, "stiff_vibrations_per_cm": [1476, 1645, 1684, 1737, 3039, 3262, 3551, 3789], "bonded_neighbours_Å": {"Zn92": "O83 1.99, O103 1.99, O85 2.00, O80 2.06", "Zn94": "O90 1.95, O82 1.97, O80 2.00, O105 2.15", "Zn97": "F115 1.94, O88 1.94, O79 1.96, O85 1.98", "Zn102": "O85 1.94, O90 1.96, O84 1.97, O106 2.00", "O106": "H112 0.96, H118 1.24, Zn102 2.00", "F115": "Zn97 1.94", "H116": "N117 1.04", "N117": "H119 1.01, H120 1.03, H116 1.04, H118 1.25", "H118": "O106 1.24, N117 1.25"}, "bader_charges_e": {"Zn92": 1.28, "Zn94": 1.27, "Zn97": 1.3, "Zn102": 1.28, "O106": -1.29, "F115": -0.8, "H116": 0.56, "N117": -1.36, "H118": 0.59}, "gap_eV": {"r²SCAN+rVV10": 1.59, "HSE06-D3(BJ)": 2.89}, "dipole_e_Å": 0.07, "other_bonds_since_the_reactants": "Zn96–O104 and Zn97–O103 parted"}, {"state": "the path's end", "is": "a minimum", "energy_eV": -2.21, "lengths_Å": {"Zn97–F115": 1.93, "N117–H116": 1.03, "O106–H118": 1.03, "F115–H116": 1.81, "N117–H118": 1.63, "O106–Zn92": 4.04, "O106–Zn94": 3.53, "O106–Zn102": 2.02}, "stiff_vibrations_per_cm": [1615, 1679, 1690, 2630, 3175, 3268, 3483, 3568], "bonded_neighbours_Å": {"Zn92": "O85 1.98, O83 1.98, O103 2.02, O80 2.07", "Zn94": "O90 1.96, O82 2.00, O80 2.01, O105 2.09", "Zn97": "F115 1.93, O88 1.95, O79 1.96, O85 1.97", "Zn102": "O84 1.94, O85 1.95, O90 1.96, O106 2.02", "O106": "H112 0.99, H118 1.03, Zn102 2.02", "F115": "Zn97 1.93", "H116": "N117 1.03", "N117": "H120 1.01, H119 1.02, H116 1.03", "H118": "O106 1.03"}, "bader_charges_e": {"Zn92": 1.28, "Zn94": 1.28, "Zn97": 1.3, "Zn102": 1.28, "O106": -1.36, "F115": -0.8, "H116": 0.52, "N117": -1.33, "H118": 0.66}, "gap_eV": {"r²SCAN+rVV10": 1.57, "HSE06-D3(BJ)": 2.88}, "dipole_e_Å": -0.02, "other_bonds_since_the_reactants": "Zn91–O105 and Zn97–O103 parted"}, {"state": "the surface after the step", "is": "a minimum", "lengths_Å": {"Zn97–F115": 1.89}, "bonded_neighbours_Å": {"Zn92": "O103 1.99, O83 1.99, O85 2.00, O80 2.06", "Zn94": "O90 1.98, O82 2.01, O80 2.02, O105 2.02", "Zn97": "F115 1.89, O88 1.96, O79 1.97, O85 1.99", "Zn102": "O84 1.88, O90 1.89, O85 1.89", "F115": "Zn97 1.89"}, "bader_charges_e": {"Zn92": 1.28, "Zn94": 1.29, "Zn97": 1.3, "Zn102": 1.22, "F115": -0.8}, "gap_eV": {"r²SCAN+rVV10": 1.56, "HSE06-D3(BJ)": 2.86}, "band_edges_from_the_vacuum_eV": {"r²SCAN+rVV10": {"highest_filled": -5.52, "lowest_empty": -3.96}, "HSE06-D3(BJ)": {"highest_filled": -6.35, "lowest_empty": -3.49}}, "dipole_e_Å": -0.45, "other_bonds_since_the_reactants": "Zn91–O105 and Zn97–O103 parted"}, {"state": "the first leaving gas", "is": "a molecule of H₂O", "lengths_Å": {"O106–H118": 0.96}, "stiff_vibrations_per_cm": [1628, 3780, 3884], "bonded_neighbours_Å": {"O106": "H112 0.96, H118 0.96", "H118": "O106 0.96"}, "bader_charges_e": {"O106": -1.23, "H118": 0.62}, "homo_lumo_gap_eV": {"r²SCAN+rVV10": 7.19, "HSE06-D3(BJ)": 7.95}}, {"state": "the second leaving gas", "is": "a molecule of NH₃", "lengths_Å": {"N117–H116": 1.01}, "stiff_vibrations_per_cm": [1661, 1662, 3443, 3564, 3565], "bonded_neighbours_Å": {"H116": "N117 1.01", "N117": "H120 1.01, H119 1.01, H116 1.01"}, "bader_charges_e": {"H116": 0.39, "N117": -1.2}, "homo_lumo_gap_eV": {"r²SCAN+rVV10": 6.21, "HSE06-D3(BJ)": 6.76}}]}, "structures": {"about": "Positions in Å of the reacting groups and the atoms that hold them, with the vacuum along +z. The minima and saddles are r²SCAN+rVV10's. The slab is periodic in its plane, so two bonded atoms may be printed a cell apart.", "the path's start": "O79 -3.84 9.73 14.77; O80 1.76 6.43 15.09; O82 1.90 3.13 14.89; O83 1.91 9.72 14.80; O84 -3.92 6.50 14.90; O85 -1.02 7.95 14.82; O88 -1.00 11.08 14.70; O90 -0.98 4.87 14.64; Zn92 0.83 8.21 15.51; Zn94 0.81 4.69 15.37; Zn97 -1.99 9.57 15.41; Zn102 -2.00 6.37 15.39; O103 0.51 9.56 16.95; O105 -0.15 3.32 16.71; O106 -2.37 5.46 17.11; H112 -1.58 5.07 17.49; F115 -2.35 9.31 17.31; H116 -3.35 8.16 17.86; N117 -3.79 7.27 18.21; H118 -3.12 6.44 17.89; H119 -3.87 7.31 19.22; H120 -4.72 7.05 17.80", "the saddle": "O79 -3.84 9.70 14.78; O80 1.75 6.43 15.09; O82 1.89 3.12 14.91; O83 1.92 9.73 14.79; O84 -3.92 6.48 14.90; O85 -1.02 7.97 14.82; O88 -0.99 11.10 14.69; O90 -1.00 4.87 14.65; Zn92 0.83 8.22 15.52; Zn94 0.80 4.69 15.38; Zn97 -1.99 9.59 15.41; Zn102 -2.01 6.39 15.36; O103 0.53 9.57 16.96; O105 -0.19 3.32 16.70; O106 -2.30 5.66 17.20; H112 -1.50 5.31 17.61; F115 -2.29 9.50 17.33; H116 -3.28 8.30 17.96; N117 -3.68 7.40 18.30; H118 -2.93 6.49 17.86; H119 -3.74 7.42 19.31; H120 -4.61 7.20 17.91", "the path's end": "O79 -3.84 9.50 14.78; O80 1.71 6.45 15.10; O82 1.83 3.10 15.00; O83 1.94 9.75 14.78; O84 -3.89 6.38 14.88; O85 -1.00 8.03 14.82; O88 -0.99 11.16 14.70; O90 -1.02 4.94 14.61; Zn92 0.84 8.27 15.51; Zn94 0.75 4.72 15.43; Zn97 -1.99 9.64 15.39; Zn102 -2.01 6.46 15.35; O103 0.55 9.66 16.96; O105 -0.48 3.84 16.87; O106 -1.96 5.98 17.31; H112 -1.37 5.19 17.37; F115 -2.21 9.98 17.28; H116 -1.76 8.73 18.51; N117 -1.23 7.95 18.92; H118 -1.64 6.69 17.97; H119 -0.25 8.21 18.85; H120 -1.46 7.88 19.90"}, "notes_on_the_results": {"doubts": ["At the path's start F115–H116 parted already. No saddle was located for that, and one may lie higher.", "Another proposed path, which might be lower, came to nothing in DFT. The path has a hump, at which no saddle was found.", "By the path's start O106 has already moved by over 1 Å, with Zn92–O106, Zn94–O106 and Zn97–O103 parted. No saddle was located for that, and one may lie higher."]}, "run_times": ["search for the step's paths with the learned potential PET-MAD and D3(BJ) (120 atoms): 4,834 s on 16 vCPUs (AMD EPYC).", "starts for a second search with the learned potential PET-MAD and D3(BJ) (120 atoms): 586 s on 8 vCPUs (AMD EPYC).", "searches for saddles and their ends with a learned potential, and not DFT (120 atoms): 121 s on one shared H100.", "single points on a second search's paths with the learned potential PET-MAD and D3(BJ) (120 atoms): 239 s on 4 vCPUs (AMD EPYC).", "r²SCAN+rVV10 relaxation in VASP, with the learned potential PET-MAD choosing the steps, 11 runs (113 to 120 atoms): 629 to 1,684 s each on 32 vCPUs (AMD EPYC, Intel Xeon).", "r²SCAN+rVV10 single point in VASP, after a rough start in RPBE, 14 runs (113 to 120 atoms): 499 to 1,306 s each on 32 vCPUs (AMD EPYC, Intel Xeon).", "r²SCAN+rVV10 relaxation of a molecule in VASP, with the learned potential PET-MAD choosing the steps, 5 runs (2 to 4 atoms): 81 to 112 s each on 8 vCPUs (AMD EPYC, Intel Xeon).", "r²SCAN+rVV10 single point of a molecule in VASP, after a rough start in RPBE, 5 runs (2 to 4 atoms): 84 to 102 s each on 8 vCPUs (AMD EPYC).", "r²SCAN+rVV10 search for saddles and their ends in VASP, with the learned potential PET-MAD choosing the steps (120 atoms): 27,196 s on 32 vCPUs (AMD EPYC).", "search for the lowest product with the learned potential PET-MAD and D3(BJ), 2 runs (116 to 120 atoms): 277 to 373 s each on 16 vCPUs (AMD EPYC).", "first guesses at the step's saddles with the learned potential PET-MAD and D3(BJ) (116 atoms): 409 s on 16 vCPUs (AMD EPYC).", "relaxations with a learned potential, and not DFT (113 atoms): 18 s on one shared H100.", "checks of the proposed structures with the learned potential PET-MAD and D3(BJ) (116 atoms): 32 s on 8 vCPUs (AMD EPYC).", "relaxations with the learned potential PET-MAD and D3(BJ) (113 atoms): 40 s on 8 vCPUs (AMD EPYC).", "rev-vdW-DF2 single point in VASP, after a rough start in RPBE, 7 runs (113 to 120 atoms): 530 to 935 s each on 16 vCPUs (AMD EPYC, Intel Xeon).", "RPBE single point in VASP, after a rough start in RPBE, 7 runs (113 to 120 atoms): 481 to 580 s each on 16 vCPUs (AMD EPYC, Intel Xeon).", "HSE06-D3(BJ) single point in VASP, after a rough start in RPBE, 7 runs (113 to 120 atoms): 1,002 to 1,949 s each on 32 vCPUs (AMD EPYC, Intel Xeon).", "rev-vdW-DF2 single point of a molecule in VASP, after a rough start in RPBE, 4 runs (2 to 4 atoms): 27 to 34 s each on 8 vCPUs (AMD EPYC).", "RPBE single point of a molecule in VASP, after a rough start in RPBE, 4 runs (2 to 4 atoms): 15 to 21 s each on 8 vCPUs (AMD EPYC).", "HSE06-D3(BJ) single point of a molecule in VASP, after a rough start in RPBE, 4 runs (2 to 4 atoms): 21 to 30 s each on 8 vCPUs (AMD EPYC).", "r²SCAN+rVV10 force constants by finite differences in VASP, 6 runs (113 to 120 atoms): 5,369 to 17,370 s each on 32 vCPUs (AMD EPYC, Intel Xeon).", "r²SCAN+rVV10 force constants by finite differences in VASP, 4 runs (2 to 4 atoms): 263 to 481 s each on 8 vCPUs (AMD EPYC)."]}